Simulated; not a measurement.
{"formula": "SrAuIn2", "space_group": "Cmcm", "property": "optical response and colour of a metal", "method": {"name": "r²SCAN", "program": "dft", "known_error": "In our tests on 21 metals, its reflectance near 633 nm missed the measured one by 4 percentage points in the median, but by 19 to 28 in copper, TiN and AuAl₂, and in an earlier test by 38 in VN."}, "notes": ["The spectrum is that of independent particles, without local fields or spin–orbit coupling. The free electrons' damping isn't calculated, but taken as 0.1 eV. The transitions between bands are smeared by 0.1 eV, and their lifetimes, which would smooth peaks and dips, are left out.", "A reflectance is a flat surface's at normal incidence, and the colour is that of its mirror reflection in daylight. They and ε are means over polarisations. The film is free-standing and has that mean ε, and the sunlight is AM1.5G. The sphere is far smaller than the wavelength, and a value for a range is a mean over photon energy. The dip is the lowest clear local minimum from 390 to 750 nm, and its place is only rough.", "r²SCAN puts the filled d bands of Au too high, so any transitions from them begin too low, in a true metal by some tenths of an eV.", "The lowest plasmon is taken as the first energy at which ε₁ rises through zero with an ε₂ under 2, or under 5 if that zero is sharp. The strongest peak of energy loss can lie far higher. Over 8 eV ε₁ often grazes zero, so the plasmon can be many eV wide, and another zero could have counted. Its energy hasn't been tested against measurement."], "structure": {"cell": {"a": 4.692, "b": 11.303, "c": 7.696}, "sites": [["Sr", "4c", 0, 0.0724, 0.25], ["Au", "4c", 0, 0.7875, 0.25], ["In", "8f", 0, 0.3599, 0.0536]], "relaxed_in": "r²SCAN", "starting_structure": "a calculated one from the Alexandria database"}, "values": {"unscreened_plasma_energy_of_free_electrons_eV": 4.19, "least_unscreened_plasma_energy_over_polarisations_eV": 3.79, "polarisation_of_plasmon_and_onset": "along a", "lowest_plasmon_eV": 11.04, "interband_onset_eV": null, "reflectance_percent": {"450 nm": 61, "550 nm": 58, "633 nm": 55, "650 nm": 55}, "permittivity_at_633_nm": {"ε1": -0.72, "ε2": 19}, "dip_in_reflectance": {"wavelength_nm": 630, "reflectance_percent": 55}, "interband_ε2": {"0.5 eV": 34, "0.75 eV": 46, "1 eV": 34, "1.25 eV": 27, "1.5 eV": 23, "2 eV": 19, "3 eV": 13, "5 eV": 3.7}, "plasmonic_quality_−ε1/ε2_at_633_nm": 0.04, "colour_CIELAB": {"L*": 81, "a*": -2, "b*": -3, "C*": 4}, "sunlight_absorbed_by_an_opaque_piece_percent": 39, "daylight_through_a_10_nm_film_percent": 20, "width_of_hyperbolic_range_eV": 0.0, "absorption_of_a_small_sphere_in_water_um2_per_um3": {"400 to 700 nm": 14, "700 to 1350 nm": 5.8}, "mean_interband_ε2_from_800_to_2500_nm": 34}, "ground_state": {"method": "r²SCAN", "program": "dft", "energy_above_hull_meV_per_atom": 5, "magnetic_order": "none"}, "notes_on_the_results": {"notes": ["The free electrons' plasma energy is 4.19 eV (4.6 along a, 3.8 along b and 4.1 along c). The plasmon is given for light polarised along a, where the crystal conducts best. That polarisation's ε₁ first rises through zero at 1.43 eV, but with an ε₂ of 13 that is too damped to count as a plasmon. The lowest zero that is sharp, or has little loss, is the plasmon at 11.04 eV.", "Up to 8 eV, the mean ε₂ of the transitions between bands has a local peak of 48 at 0.8 eV. For light polarised along a, the ε₂ of the transitions between bands is already over 1 at 0.3 eV, the lowest energy that is looked at, so no onset is given. A clear window, in which it stays under 1 just above the plasmon, is looked for only where the plasmon lies under 5 eV.", "At 633 nm, by axis, ε is 10 + 14i along a, −8.6 + 23i along b and −3.9 + 20i along c. Depending on the polarisation, it reflects 43% along a, 64% along b and 58% along c, a contrast of 21 points.", "The absorption of a small sphere of it in water has no strong, clear peak between 0.5 and 5 eV, but rises to 141 μm² per μm³ by 5 eV. The sphere's plasmon needs ε₁ near −3.5 and a small ε₂.", "From 1.44 eV to 2.41 eV, ε₁ is negative for one polarisation and positive for another, and that is the widest of several such stretches. But to count as hyperbolic it has to be larger in size than ε₂ in both, and no such range is 0.05 eV wide. Within that stretch it comes nearest at 2.23 eV, where ε is 9.5 + 25i along a, −7.9 + 21i along b and −3.0 + 21i along c."]}, "run_times": {"this_property": ["r²SCAN single point with independent-particle optics (8 atoms, 288 k-points, 144-point k-mesh for the optics, 123 bands, k·p interpolation between the k-points): 2.2 min on 4 vCPUs (AMD EPYC)."]}}